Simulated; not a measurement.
{"formula": "CaAu9Bi2", "space_group": "P6_3/mmc", "property": "orbital make-up of the electronic states", "method": {"name": "r²SCAN, with Löwdin's projections of the states", "program": "our DFT code", "known_error": "In our tests on 61 crystals, our DFT code and VASP agreed within 0.05 eV on a centre and 1 point on a share nine times in ten, but another choice of orbitals often changes a share by 10 to 60% of itself, and typically moves a centre by 0.1 eV, or by 0.3 for an early metal's d and 0.7 for a metal's p."}, "notes": ["Our DFT code projects the states on free atoms' orbitals, made orthogonal by Löwdin's method, and our own script averages over energy, so counts and shares are approximate.", "A shell's centre is the mean energy of the middle 80% of its filled states, over all its element's atoms, and its marks are the means around their 10% and 90% points. Its count includes its share of the bonds, so a formally empty shell has one too.", "Energies are from the Fermi level, and states are counted down to −12 eV, or −17 for Bi 6s and Bi 6p. A shell may have gaps between its marks, so its centre is a mean and needn't be a level. Weight in a distant band can pull a mark far out, and the centre too.", "Densities of states are of both spins, and are converged to about 5%, except beside narrow peaks and in dips. Those at the Fermi level are averaged over about 0.1 eV, so beside a steep edge they take in its tail.", "The empty d shell of Ca is projected on for the shares, and not for the counts.", "The d shell of Ca is wide enough to take in part of the neighbours' states, so its weight at the Fermi level can be too high.", "These states are calculated without spin–orbit coupling, which would split Au 5d and Bi 6p."], "caution": "Some of these results are doubtful; see the notes after them.", "structure": {"cell": {"a": 5.593, "c": 18.719}, "sites": [["Ca", "2c", "1/3", "2/3", 0.25], ["Au", "2a", 0, 0, 0], ["Au", "2b", 0, 0, 0.25], ["Au", "2d", "1/3", "2/3", 0.75], ["Au", "12k", 0.1676, 0.3352, 0.6265], ["Bi", "4f", "1/3", "2/3", 0.0287]], "relaxed_in": "r²SCAN", "starting_structure": "a calculated one from the Alexandria database"}, "values": {"filled_shells": {"Au 5d": {"electrons_per_atom": 9.8, "centre_eV": -4.39, "lower_mark_eV": -6.2, "upper_mark_eV": -2.6}, "Bi 6s": {"electrons_per_atom": 2.0, "centre_eV": -10.86, "lower_mark_eV": -12.5, "upper_mark_eV": -4.5}, "Bi 6p": {"electrons_per_atom": 3.3, "centre_eV": -3.14, "lower_mark_eV": -6.8, "upper_mark_eV": -0.5}}, "states_at_the_fermi_level_per_eV_per_atom": 0.31, "mean_states_per_eV_per_atom_in_ranges_from_the_fermi_level": {"−1.5 to 0 eV": 0.36, "−0.3 to 0 eV": 0.31, "0 to 0.3 eV": 0.3, "0 to 1.5 eV": 0.31}, "shares_at_the_fermi_level_percent": {"Bi 6p": 34, "Au 5d": 17, "Ca 3d": 7, "Bi 6s": 1, "the rest": 41}, "states_at_the_fermi_level_per_eV_per_atom_of_its_element": {"Ca 3d": 0.25, "Au 5d": 0.071, "Bi 6s": 0.024, "Bi 6p": 0.63}}, "ground_state": {"method": "r²SCAN", "program": "our DFT code", "energy_above_hull_meV_per_atom": 34, "magnetic_order": "none"}, "notes_on_the_results": {"notes": ["Within 1.5 eV of the Fermi level the density of states, per eV and atom and averaged over about 0.1 eV, is highest (0.58) at the lower end of that range. Within 1.5 eV of the Fermi level it is lowest (0.17) at +0.80 eV.", "The rest of the states lies in shells that aren't named, such as most elements' outer s, or in no orbital, as between the atoms. At the Fermi level it is so large that the named shells are a poor description. Most metals' empty p shells aren't projected on, so their neighbours' counts and shares take in part of that weight."]}, "run_times": {"this_property": ["Our DFT code, r²SCAN single point with density of states, 2 runs (24 atoms, 192 k-points, 784-point k-mesh for the density of states): 36 to 40 s each on 16 vCPUs (AMD EPYC).", "Of these, the runs added for the analysis of the shells (methods run: r²SCAN) used 9.6 vCPU-minutes.", "Of these, the runs added for the analysis of the Fermi level (methods run: r²SCAN) used 11 vCPU-minutes.", "A calculation may also rest on runs that weren't added for it."]}}